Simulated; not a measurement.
{"formula": "MgF2", "space_group": "P4_2/mnm", "property": "a dopant's or impurity's charge states, levels and formation energy", "of": {"defect": "P on F's site"}, "series": ["Guests on F's site in MgF2 (P4_2/mnm)", "P on F's site in different crystals"], "results": {"r²SCAN": {"method": {"name": "r²SCAN supercell at one k-point, searched from several starting structures in PBEsol, with more supplied afterwards, corrected for its size, and set against HSE06's band edges, with the energies of the states that are stable or nearly so from a larger supercell of 192 atoms", "program": "VASP 6.6.1 for the supercells and the alignment of the band edges, and our DFT code for the host's permittivities, gap in HSE06 and competing phases, with our own scripts for the search, the relaxations and the size correction", "known_error": "As it's run here, against 16 measured levels of s and p elements on a site (12 in Si or Ge), this method was 0.09 eV off on average, or 7% of the gap (34% at worst), where guessing mid-gap is 31% off. That passed our mark. It gave no value for 2 more. The tests of the method as it's run here weren't blind: the calculation, and our rules for which values count, were refined after results on those cases had been seen, though nothing was fitted to them. Formation energies were checked only for 8 interstitial 3d metals in Si, and were 0.43 eV (16%) from measured ones on average, and mostly too low.", "formation_energies": "They are VASP's, all lowered by 0.09 eV, which is our DFT code's difference from it on single points at a charge of +1, each with its own elements. That is because VASP's PAW files here are lighter. At a charge of +6 the shifted energy still lies about 0.53 eV above our DFT code's."}, "values": {"host_band_gap_in_HSE06_eV": 9.47, "stable_charges": [6, 4, 3, 2, 1, 0, -1, -2], "further_charges_may_be_stable": true, "transition_levels": [{"charges": "+6/+4", "above_valence_band_eV": 1.71, "below_conduction_band_eV": 7.76}, {"charges": "+4/+3", "above_valence_band_eV": 2.59, "below_conduction_band_eV": 6.88}, {"charges": "+3/+2", "above_valence_band_eV": 3.51, "below_conduction_band_eV": 5.96}, {"charges": "+2/+1", "above_valence_band_eV": 4.64, "below_conduction_band_eV": 4.83}, {"charges": "+1/0", "above_valence_band_eV": 4.99, "below_conduction_band_eV": 4.48}, {"charges": "0/-1", "above_valence_band_eV": 6.68, "below_conduction_band_eV": 2.78}, {"charges": "-1/-2", "above_valence_band_eV": 7.85, "below_conduction_band_eV": 1.62}], "formation_energy_with_fermi_level_at_valence_band_top_eV": {"+6": -13.82, "+4": -10.4, "+3": -7.81, "+2": -4.3, "+1": 0.34, "0": 5.33, "-1": 12.02, "-2": 19.87}, "formation_energy_with_fermi_level_in_mid_gap_eV": 5.08, "growth_for_these_energies": {"favours_the_defect": "most", "chemical_potentials_from_elements_at_0_K_eV": {"P": -0.18, "F": -5.14}, "in_equilibrium_with": ["solid MgP₄ from the Materials Project", "solid Mg₃P₂ from the Materials Project"]}, "unpaired_electrons": {"+6": 0, "+4": 0, "+3": 1, "+2": 0, "+1": 1, "0": 2, "-1": 1, "-2": 0}, "capture_of_a_carrier": {"charge_before": 2, "captures": "electron", "zero_phonon_line_eV": 4.83, "relaxation_energy_eV": 3.08, "mean_phonon_energy_meV": null, "huang_rhys_factor": null, "classical_barrier_to_nonradiative_capture_eV": null, "emission_peak_if_radiative_eV": 1.75, "emission_width_at_300_K_eV": 1.08}}, "bader_charges": {"method": "Bader's partition of r²SCAN's density in our DFT code, on VASP's structures and spins, in units of e. They are usually much smaller than formal charges.", "by_the_cell's_charge": {"+6": {"guest": 4.04, "atom_that_it_replaces": -0.9, "nearest_neighbours": [{"element": "F", "count": 6, "mean_charge": -0.83, "in_the_perfect_crystal": -0.9}]}, "+4": {"guest": 2.43, "atom_that_it_replaces": -0.9, "nearest_neighbours": [{"element": "F", "count": 3, "mean_charge": -0.84, "in_the_perfect_crystal": -0.9}]}, "+3": {"guest": 1.63, "atom_that_it_replaces": -0.9, "nearest_neighbours": [{"element": "F", "count": 2, "mean_charge": -0.85, "in_the_perfect_crystal": -0.9}]}, "+2": {"guest": 0.84, "atom_that_it_replaces": -0.9, "nearest_neighbours": [{"element": "F", "count": 2, "mean_charge": -0.85, "in_the_perfect_crystal": -0.9}]}, "+1": {"guest": 0.02, "atom_that_it_replaces": -0.9, "nearest_neighbours": [{"element": "F", "count": 1, "mean_charge": -0.84, "in_the_perfect_crystal": -0.9}]}, "0": {"guest": -0.74, "atom_that_it_replaces": -0.9, "nearest_neighbours": [{"element": "Mg", "count": 3, "mean_charge": 1.77, "in_the_perfect_crystal": 1.8}]}, "−1": {"guest": -1.45, "atom_that_it_replaces": -0.9, "nearest_neighbours": [{"element": "Mg", "count": 3, "mean_charge": 1.75, "in_the_perfect_crystal": 1.8}]}, "−2": {"guest": -2.21, "atom_that_it_replaces": -0.9, "nearest_neighbours": [{"element": "Mg", "count": 4, "mean_charge": 1.75, "in_the_perfect_crystal": 1.8}]}}}, "second_code": {"method": "Our DFT code repeated the stable states in r²SCAN as single points on VASP's structures and spins, with its own PAW files and its own energies of the elements. It then searched each for a lower electronic state, with the spin free and the atoms held. The structures, the band edges, any change in a larger supercell and any hydrogen-like estimate are taken from the first calculation, so those aren't checked.", "levels_above_valence_band": {"(+6/+4)": {"VASP_eV": 1.71, "dft_eV": 1.84, "difference_as_percent_of_the_gap": 1.3}, "(+4/+3)": {"VASP_eV": 2.59, "dft_eV": 2.75, "difference_as_percent_of_the_gap": 1.6}, "(+3/+2)": {"VASP_eV": 3.51, "dft_eV": 3.56, "difference_as_percent_of_the_gap": 0.5}, "(+2/+1)": {"VASP_eV": 4.64, "dft_eV": 4.71, "difference_as_percent_of_the_gap": 0.8}, "(+1/0)": {"VASP_eV": 4.99, "dft_eV": 5.04, "difference_as_percent_of_the_gap": 0.6}, "(0/−1)": {"VASP_eV": 6.68, "dft_eV": 6.66, "difference_as_percent_of_the_gap": -0.2}, "(−1/−2)": {"VASP_eV": 7.85, "dft_eV": 7.76, "difference_as_percent_of_the_gap": -0.9}}, "formation_energy_from_the_elements_in_mid_gap": {"VASP_eV": 10.11, "dft_eV": 10.03, "difference_as_percent": -0.9}, "search_by_charge": {"+6": "It found no state more than 0.05 eV lower.", "+4": "It found no state more than 0.05 eV lower.", "+3": "It found no state more than 0.05 eV lower.", "+2": "It found no state more than 0.05 eV lower.", "+1": "It found no state more than 0.05 eV lower.", "0": "It found no state more than 0.05 eV lower.", "−1": "It found no state more than 0.05 eV lower.", "−2": "It found no state more than 0.05 eV lower."}}, "g0w0": {"method": "Our DFT code ran G₀W₀ from r²SCAN, without spin–orbit coupling, on the host's own cell, with a k-mesh of 5×3×3, and on the defect's closed shells, with the supercell's 78 sites and one k-point. A closed shell's quasiparticle gives the level with the atoms held, and our own code corrects that for the cell's size, taking its charge as a point. VASP's energy of the relaxation that follows is added where an electron leaves, and subtracted where one arrives. A level that takes several electrons at once is the mean of its steps. These levels weren't converged in the cell's size or checked against measurements, and a d or f level can depend strongly on the functional from which G₀W₀ starts.", "host's_gap_eV": 12.54, "levels": {"(+4/+3)": {"r²SCAN's_level_as_percent_of_HSE06's_gap": 27, "G₀W₀'s_level_above_its_valence_band_eV": 4.42, "as_percent_of_its_gap": 35, "steps": [{"from_charge": 4, "to_charge": 3, "G₀W₀'s_level_with_the_atoms_held_eV": 7.86, "r²SCAN's_relaxation_energy_in_the_first_supercell_eV": 3.81, "change_in_a_larger_supercell_eV": 0.37}]}, "(+3/+2)": {"r²SCAN's_level_as_percent_of_HSE06's_gap": 37, "G₀W₀'s_level_above_its_valence_band_eV": 5.16, "as_percent_of_its_gap": 41, "steps": [{"from_charge": 2, "to_charge": 3, "G₀W₀'s_level_with_the_atoms_held_eV": 3.06, "r²SCAN's_relaxation_energy_in_the_first_supercell_eV": 2.35, "change_in_a_larger_supercell_eV": -0.25}]}, "(+2/+1)": {"r²SCAN's_level_as_percent_of_HSE06's_gap": 49, "G₀W₀'s_level_above_its_valence_band_eV": 6.6, "as_percent_of_its_gap": 53, "steps": [{"from_charge": 2, "to_charge": 1, "G₀W₀'s_level_with_the_atoms_held_eV": 9.8, "r²SCAN's_relaxation_energy_in_the_first_supercell_eV": 3.08, "change_in_a_larger_supercell_eV": -0.13}]}, "(−1/−2)": {"r²SCAN's_level_as_percent_of_HSE06's_gap": 83, "G₀W₀'s_level_above_its_valence_band_eV": 9.86, "as_percent_of_its_gap": 79, "steps": [{"from_charge": -2, "to_charge": -1, "G₀W₀'s_level_with_the_atoms_held_eV": 8.16, "r²SCAN's_relaxation_energy_in_the_first_supercell_eV": 1.64, "change_in_a_larger_supercell_eV": 0.06}]}}}}, "HSE06": {"method": {"name": "HSE06 supercell at one k-point, with the atoms relaxed from where r²SCAN left them after a search in PBEsol, and also from where the other hybrid did, and from the structures that were supplied afterwards, and corrected for its size, with r²SCAN's changes of energy in a larger supercell of 192 atoms", "program": "Our DFT code, after the semilocal runs in VASP 6.6.1, with our own scripts for the search, the relaxations and the size correction", "known_error": "As it's run here, against 18 measured levels of s and p elements on a site (13 in Si or Ge), this method was 0.08 eV off on average, or 9% of the gap (36% at worst), and mostly too high, where guessing mid-gap is 32% off. That passed our mark. The tests of the method as it's run here weren't blind: the calculation, and our rules for which values count, were refined after results on those cases had been seen, though nothing was fitted to them."}, "values": {"host_band_gap_eV": 9.47, "stable_charges": [6, 4, 3, 2, 1, 0, -1, -2], "further_charges_may_be_stable": true, "transition_levels": [{"charges": "+6/+4", "above_valence_band_eV": 1.97, "below_conduction_band_eV": 7.5}, {"charges": "+4/+3", "above_valence_band_eV": 2.96, "below_conduction_band_eV": 6.51}, {"charges": "+3/+2", "above_valence_band_eV": 3.52, "below_conduction_band_eV": 5.95}, {"charges": "+2/+1", "above_valence_band_eV": 4.85, "below_conduction_band_eV": 4.61}, {"charges": "+1/0", "above_valence_band_eV": 5.16, "below_conduction_band_eV": 4.31}, {"charges": "0/-1", "above_valence_band_eV": 6.67, "below_conduction_band_eV": 2.8}, {"charges": "-1/-2", "above_valence_band_eV": 7.77, "below_conduction_band_eV": 1.69}], "capture_of_a_carrier": {"charge_before": 1, "captures": "hole", "zero_phonon_line_eV": 4.85, "relaxation_energy_eV": 3.04, "mean_phonon_energy_meV": null, "huang_rhys_factor": null, "classical_barrier_to_nonradiative_capture_eV": null, "emission_peak_if_radiative_eV": 1.81, "emission_width_at_300_K_eV": 1.01}}}, "DD-RSH-CAM": {"method": {"name": "DD-RSH-CAM supercell at one k-point, with the atoms relaxed from where r²SCAN left them after a search in PBEsol, and also from where the other hybrid did, and from the structures that were supplied afterwards, and corrected for its size, with r²SCAN's changes of energy in a larger supercell of 192 atoms", "program": "Our DFT code, after the semilocal runs in VASP 6.6.1, with our own scripts for the search, the relaxations and the size correction", "known_error": "As it's run here, against 16 measured levels of s and p elements on a site (13 in Si or Ge), this method was 0.10 eV off on average, or 10% of the gap (42% at worst), and mostly too high, where guessing mid-gap is 31% off. That passed our mark. It gave no value for 2 more. The tests of the method as it's run here weren't blind: the calculation, and our rules for which values count, were refined after results on those cases had been seen, though nothing was fitted to them."}, "values": {"host_band_gap_eV": 14.21, "stable_charges": [6, 4, 3, 2, 1, 0, -1, -2], "further_charges_may_be_stable": true, "transition_levels": [{"charges": "+6/+4", "above_valence_band_eV": 5.69, "below_conduction_band_eV": 8.52}, {"charges": "+4/+3", "above_valence_band_eV": 6.45, "below_conduction_band_eV": 7.76}, {"charges": "+3/+2", "above_valence_band_eV": 6.73, "below_conduction_band_eV": 7.48}, {"charges": "+2/+1", "above_valence_band_eV": 8.28, "below_conduction_band_eV": 5.93}, {"charges": "+1/0", "above_valence_band_eV": 8.49, "below_conduction_band_eV": 5.73}, {"charges": "0/-1", "above_valence_band_eV": 9.99, "below_conduction_band_eV": 4.23}, {"charges": "-1/-2", "above_valence_band_eV": 11.52, "below_conduction_band_eV": 2.69}], "capture_of_a_carrier": {"charge_before": 3, "captures": "electron", "zero_phonon_line_eV": 7.48, "relaxation_energy_eV": 2.24, "mean_phonon_energy_meV": 60, "huang_rhys_factor": 37.2, "classical_barrier_to_nonradiative_capture_eV": 3.07, "emission_peak_if_radiative_eV": 5.24, "emission_width_at_300_K_eV": 0.95}}}}, "agreement": "The functionals r²SCAN, HSE06 and DD-RSH-CAM agree that this defect can turn positive (a donor level) or negative (an acceptor level), and that it is stable at a charge of +6, +4, +3, +2, +1, 0, −1 and −2. A level counts here however deep it is, and needn't dope the crystal. Further charges may be stable in each. Of the levels that can be compared, (+6/+4) differs most: r²SCAN, HSE06 and DD-RSH-CAM put it 18%, 21% and 40% of the way up their gaps, and differ by 22% of the gap. These results aren't independent: they share the structures that were supplied, the hybrids otherwise start from r²SCAN's structures and spins, or from each other's, and try no other charge, and r²SCAN takes HSE06's band edges.", "formation_energy_from_the_elements_in_mid_gap": {"about": "The guest comes from its element at 0 K, and any atom that it replaces returns to its own, so no compound limits their chemical potentials. The Fermi level is in the middle of HSE06's gap, and each method has its own lowest charge there. The elements have r²SCAN's structures and magnetic orders in each method, but for weak moments and moves worth under 0.05 eV, and any change that r²SCAN found in a larger supercell is added in each. Unless it's noted otherwise, the r²SCAN and rev-vdW-DF2 values are VASP's, shifted by our DFT code's difference from it on single points in r²SCAN. The HSE06 value comes from the same code and supercells as its levels, with no dispersion forces. The rev-vdW-DF2 value comes from single points in VASP on r²SCAN's structures and spins, at each charge within 0.5 eV of the lowest in r²SCAN. HSE06's and rev-vdW-DF2's formation energies haven't been checked against measurements. The charge in mid-gap is +1 in r²SCAN, +2 in HSE06, +2 in rev-vdW-DF2.", "r²SCAN": {"program": "VASP, shifted towards our DFT code", "charge": 1, "energy_eV": 10.03}, "HSE06": {"program": "our DFT code", "charge": 2, "energy_eV": 9.75, "by_charge_with_fermi_level_at_valence_band_top_eV": {"+6": -10.12, "+4": -6.19, "+3": -3.23, "+2": 0.28, "+1": 5.13, "0": 10.29, "−1": 16.96, "−2": 24.73}}, "rev-vdW-DF2": {"program": "VASP, shifted towards our DFT code", "charge": 2, "energy_eV": 9.84}, "agreement": {"on_the_sign": "they agree", "spread_eV": 0.28, "spread_as_percent_of_the_mean_size": 3}}, "explaining_quantities": {"about": "These are for the first supercell, and the charges that came out stable, except those whose energy is only an estimate. Each functional relaxes from the last one's structure, and stops once it's predicted to gain under 8 meV more (16 in r²SCAN, after its first step), so distances may be a few hundredths of an Å off its own minimum, or still the last one's. One k-point can split bonds that should be equal, by as much as 6% for a soft centre in a narrow gap, and so a splitting of that size doesn't show a real distortion. A guest's move off its site may be false too. Orbitals are Kohn–Sham ones at the supercell's one k-point, which misses the band edges, and count from that functional's own valence-band top with no correction for the cell's charge, so they aren't transition levels. The nearest atoms needn't all be bonded.", "host_band_edges_on_r²SCAN's_structure_with_the_mean_potentials_aligned": {"r²SCAN": {"valence_band_top_eV": 0.0, "conduction_band_bottom_eV": 8.05}, "HSE06": {"valence_band_top_eV": -1.13, "conduction_band_bottom_eV": 8.34}}, "host_static_permittivity_in_r²SCAN_principal_values": [4.6, 5.4, 5.4], "r²SCAN": {"moments_and_shares": "within VASP's atomic spheres", "nearest_atoms_of_the_replaced_atom_Å": {"Mg": [1.98, 1.99, 1.99]}, "by_charge": {"+6": {"nearest_atoms_Å": {"F": [1.6, 1.62, 1.63, 1.63, 1.63, 1.64]}, "guest_off_its_site_Å": 1.55, "largest_move_of_a_host_atom_Å": 2.94, "the_cell's_moment_μB": 0, "highest_filled_orbital": {"eV": -0.12, "percent_on_the_guest": 0}, "lowest_empty_orbital": {"eV": 7.25, "percent_on_the_guest": 31}}, "+4": {"nearest_atoms_Å": {"F": [1.6, 1.61, 1.65]}, "guest_off_its_site_Å": 1.5, "largest_move_of_a_host_atom_Å": 1.98, "the_cell's_moment_μB": 0, "highest_filled_orbital": {"eV": -0.14, "percent_on_the_guest": 0}, "lowest_empty_orbital": {"eV": 5.89, "percent_on_the_guest": 61}}, "+3": {"nearest_atoms_Å": {"F": [1.63, 1.63, 2.63]}, "guest_off_its_site_Å": 1.5, "largest_move_of_a_host_atom_Å": 2.02, "the_cell's_moment_μB": 1, "moment_on_the_guest_μB": 0.42, "highest_filled_orbital": {"eV": 2.51, "percent_on_the_guest": 62}, "lowest_empty_orbital": {"eV": 4.88, "percent_on_the_guest": 68}}, "+2": {"nearest_atoms_Å": {"F": [1.7, 1.7], "Mg": [2.49]}, "guest_off_its_site_Å": 1.37, "largest_move_of_a_host_atom_Å": 1.52, "the_cell's_moment_μB": 0, "highest_filled_orbital": {"eV": 3.54, "percent_on_the_guest": 63}, "lowest_empty_orbital": {"eV": 6.55, "percent_on_the_guest": 56}}, "+1": {"nearest_atoms_Å": {"F": [1.78], "Mg": [2.42, 2.61]}, "guest_off_its_site_Å": 0.83, "largest_move_of_a_host_atom_Å": 1.36, "the_cell's_moment_μB": 1, "moment_on_the_guest_μB": 0.41, "highest_filled_orbital": {"eV": 3.4, "percent_on_the_guest": 62}, "lowest_empty_orbital": {"eV": 5.64, "percent_on_the_guest": 70}}, "0": {"no_atom_moved_in_this_functional": true, "nearest_atoms_Å": {"Mg": [2.29, 2.41, 2.41]}, "guest_off_its_site_Å": 0.18, "largest_move_of_a_host_atom_Å": 0.48, "the_cell's_moment_μB": 2, "moment_on_the_guest_μB": 0.79, "highest_filled_orbital": {"eV": 3.74, "percent_on_the_guest": 63}, "lowest_empty_orbital": {"eV": 5.52, "percent_on_the_guest": 70}}, "-1": {"nearest_atoms_Å": {"Mg": [2.26, 2.32, 2.33]}, "guest_off_its_site_Å": 0.3, "largest_move_of_a_host_atom_Å": 0.47, "the_cell's_moment_μB": 1, "moment_on_the_guest_μB": 0.36, "highest_filled_orbital": {"eV": 5.21, "percent_on_the_guest": 68}, "lowest_empty_orbital": {"eV": 6.75, "percent_on_the_guest": 72}}, "-2": {"nearest_atoms_Å": {"Mg": [2.31, 2.41, 2.42, 2.51], "F": [2.88]}, "guest_off_its_site_Å": 1.12, "largest_move_of_a_host_atom_Å": 0.67, "the_cell's_moment_μB": 0, "highest_filled_orbital": {"eV": 5.25, "percent_on_the_guest": 66}, "lowest_empty_orbital": {"eV": 8.86, "percent_on_the_guest": 4}}}}, "HSE06": {"moments_and_shares": "Hirshfeld's and Voronoi's, in our DFT code", "nearest_atoms_of_the_replaced_atom_Å": {"Mg": [1.98, 1.99, 1.99]}, "by_charge": {"+6": {"nearest_atoms_Å": {"F": [1.59, 1.61, 1.62, 1.62, 1.62, 1.63]}, "guest_off_its_site_Å": 1.55, "largest_move_of_a_host_atom_Å": 2.93, "the_cell's_moment_μB": 0, "highest_filled_orbital": {"eV": -0.12, "percent_on_the_guest": 0}, "lowest_empty_orbital": {"eV": 8.95, "percent_on_the_guest": 8}}, "+4": {"nearest_atoms_Å": {"F": [1.58, 1.59, 1.63]}, "guest_off_its_site_Å": 1.51, "largest_move_of_a_host_atom_Å": 1.99, "the_cell's_moment_μB": 0, "highest_filled_orbital": {"eV": -0.12, "percent_on_the_guest": 14}, "lowest_empty_orbital": {"eV": 7.81, "percent_on_the_guest": 56}}, "+3": {"nearest_atoms_Å": {"F": [1.62, 1.62, 2.63]}, "guest_off_its_site_Å": 1.48, "largest_move_of_a_host_atom_Å": 2.01, "the_cell's_moment_μB": 1, "moment_on_the_guest_μB": 0.66, "highest_filled_orbital": {"eV": 3.19, "percent_on_the_guest": 62}, "lowest_empty_orbital": {"eV": 6.37, "percent_on_the_guest": 62}}, "+2": {"nearest_atoms_Å": {"F": [1.69, 1.7], "Mg": [2.47]}, "guest_off_its_site_Å": 1.34, "largest_move_of_a_host_atom_Å": 1.5, "the_cell's_moment_μB": 0, "highest_filled_orbital": {"eV": 4.06, "percent_on_the_guest": 60}, "lowest_empty_orbital": {"eV": 8.1, "percent_on_the_guest": 51}}, "+1": {"nearest_atoms_Å": {"F": [1.74, 2.6], "Mg": [2.41]}, "guest_off_its_site_Å": 0.85, "largest_move_of_a_host_atom_Å": 1.34, "the_cell's_moment_μB": 1, "moment_on_the_guest_μB": 0.71, "highest_filled_orbital": {"eV": 4.07, "percent_on_the_guest": 66}, "lowest_empty_orbital": {"eV": 7.12, "percent_on_the_guest": 64}}, "0": {"nearest_atoms_Å": {"Mg": [2.28, 2.42, 2.42]}, "guest_off_its_site_Å": 0.18, "largest_move_of_a_host_atom_Å": 0.48, "the_cell's_moment_μB": 2, "moment_on_the_guest_μB": 1.45, "highest_filled_orbital": {"eV": 4.33, "percent_on_the_guest": 60}, "lowest_empty_orbital": {"eV": 6.99, "percent_on_the_guest": 63}}, "-1": {"nearest_atoms_Å": {"Mg": [2.26, 2.33, 2.34]}, "guest_off_its_site_Å": 0.32, "largest_move_of_a_host_atom_Å": 0.45, "the_cell's_moment_μB": 1, "moment_on_the_guest_μB": 0.7, "highest_filled_orbital": {"eV": 5.95, "percent_on_the_guest": 63}, "lowest_empty_orbital": {"eV": 8.25, "percent_on_the_guest": 63}}, "-2": {"nearest_atoms_Å": {"Mg": [2.3, 2.41, 2.41, 2.49], "F": [2.84]}, "guest_off_its_site_Å": 1.13, "largest_move_of_a_host_atom_Å": 0.66, "the_cell's_moment_μB": 0, "highest_filled_orbital": {"eV": 5.91, "percent_on_the_guest": 60}, "lowest_empty_orbital": {"eV": 10.26, "percent_on_the_guest": 2}}}}, "DD-RSH-CAM": {"moments_and_shares": "Hirshfeld's and Voronoi's, in our DFT code", "nearest_atoms_of_the_replaced_atom_Å": {"Mg": [1.99, 1.99, 1.99]}, "by_charge": {"+6": {"nearest_atoms_Å": {"F": [1.56, 1.58, 1.58, 1.59, 1.59, 1.6]}, "guest_off_its_site_Å": 1.56, "largest_move_of_a_host_atom_Å": 2.92, "the_cell's_moment_μB": 0, "highest_filled_orbital": {"eV": -0.09, "percent_on_the_guest": 0}, "lowest_empty_orbital": {"eV": 13.85, "percent_on_the_guest": 2}}, "+4": {"nearest_atoms_Å": {"F": [1.54, 1.55, 1.58]}, "guest_off_its_site_Å": 1.53, "largest_move_of_a_host_atom_Å": 2.0, "the_cell's_moment_μB": 0, "highest_filled_orbital": {"eV": 0.93, "percent_on_the_guest": 57}, "lowest_empty_orbital": {"eV": 13.01, "percent_on_the_guest": 53}}, "+3": {"nearest_atoms_Å": {"F": [1.58, 1.58, 2.72]}, "guest_off_its_site_Å": 1.5, "largest_move_of_a_host_atom_Å": 2.02, "the_cell's_moment_μB": 1, "moment_on_the_guest_μB": 0.68, "highest_filled_orbital": {"eV": 4.47, "percent_on_the_guest": 66}, "lowest_empty_orbital": {"eV": 11.32, "percent_on_the_guest": 62}}, "+2": {"nearest_atoms_Å": {"F": [1.64, 1.66], "Mg": [2.46]}, "guest_off_its_site_Å": 1.36, "largest_move_of_a_host_atom_Å": 1.45, "the_cell's_moment_μB": 0, "highest_filled_orbital": {"eV": 5.7, "percent_on_the_guest": 62}, "lowest_empty_orbital": {"eV": 13.26, "percent_on_the_guest": 47}}, "+1": {"nearest_atoms_Å": {"F": [1.7], "Mg": [2.45, 2.61]}, "guest_off_its_site_Å": 0.89, "largest_move_of_a_host_atom_Å": 1.34, "the_cell's_moment_μB": 1, "moment_on_the_guest_μB": 0.73, "highest_filled_orbital": {"eV": 5.7, "percent_on_the_guest": 62}, "lowest_empty_orbital": {"eV": 11.99, "percent_on_the_guest": 64}}, "0": {"nearest_atoms_Å": {"Mg": [2.31, 2.43, 2.43]}, "guest_off_its_site_Å": 0.18, "largest_move_of_a_host_atom_Å": 0.5, "the_cell's_moment_μB": 2, "moment_on_the_guest_μB": 1.48, "highest_filled_orbital": {"eV": 5.95, "percent_on_the_guest": 62}, "lowest_empty_orbital": {"eV": 11.87, "percent_on_the_guest": 62}}, "-1": {"nearest_atoms_Å": {"Mg": [2.27, 2.32, 2.32]}, "guest_off_its_site_Å": 0.19, "largest_move_of_a_host_atom_Å": 0.45, "the_cell's_moment_μB": 1, "moment_on_the_guest_μB": 0.72, "highest_filled_orbital": {"eV": 7.63, "percent_on_the_guest": 64}, "lowest_empty_orbital": {"eV": 13.12, "percent_on_the_guest": 61}}, "-2": {"nearest_atoms_Å": {"Mg": [2.31, 2.39, 2.4, 2.52], "F": [2.88]}, "guest_off_its_site_Å": 1.02, "largest_move_of_a_host_atom_Å": 0.62, "the_cell's_moment_μB": 0, "highest_filled_orbital": {"eV": 7.98, "percent_on_the_guest": 62}, "lowest_empty_orbital": {"eV": 15.04, "percent_on_the_guest": 2}}}}}, "structure": {"host": {"relaxed_in": "r²SCAN", "relaxed_by": "our DFT code", "cell": {"a": 4.619, "c": 3.045}, "sites": [["Mg", "2a", 0, 0, 0], ["F", "4f", 0.303, 0.303, 0]], "starting_structure": "a measured one from the Crystallography Open Database"}, "defect_in_r²SCAN": {"supercell_vectors_Å": [[9.239, 0.0, -3.045], [0.0, 4.619, -9.134], [4.619, 9.239, 0.0]], "the_16_nearest_atoms_from_the_guest_by_charge_Å": {"+6": [["F", -0.88, 1.33, 0.02], ["F", 0.96, 0.61, 1.15], ["F", 0.9, -1.36, -0.01], ["F", 0.95, 0.64, -1.16], ["F", -0.95, -0.68, 1.14], ["F", -0.95, -0.66, -1.16], ["Mg", 0.03, -2.69, -1.52], ["Mg", 0.12, 2.49, 1.84], ["Mg", 0.1, -2.73, 1.68], ["F", 1.14, 3.06, 0.32], ["F", -0.92, -3.17, 0.1], ["F", 0.97, -1.61, -2.84], ["F", 0.99, -1.49, 2.92], ["F", -0.87, 1.32, 3.06], ["Mg", 0.25, 3.23, -1.31], ["Mg", 2.17, -0.12, -2.9]], "+4": [["F", -0.67, -0.78, 1.22], ["F", -0.71, -0.8, -1.2], ["F", 1.26, -1.06, -0.04], ["F", 1.85, 0.89, 1.39], ["F", 1.9, 0.93, -1.44], ["Mg", 0.67, 2.56, -1.63], ["Mg", 0.73, 2.51, 1.68], ["F", -0.28, -3.13, 0.03], ["Mg", 0.58, -2.66, -1.65], ["Mg", 3.19, 0.24, -0.03], ["Mg", 0.63, -2.65, 1.68], ["F", -2.77, 0.95, -1.46], ["F", -0.35, 1.46, -2.91], ["F", -2.76, 0.94, 1.49], ["F", -0.34, 1.46, 2.96], ["F", -3.03, -1.6, 0.04]], "+3": [["F", -0.24, -0.49, 1.53], ["F", -0.56, 1.52, 0.19], ["F", 2.22, -1.4, 0.16], ["F", 1.98, 1.14, -1.39], ["F", -2.49, -1.22, 0.23], ["F", 1.96, 1.14, 1.67], ["F", -0.48, -2.79, 0.15], ["Mg", 2.9, 0.33, 0.16], ["Mg", -1.65, -2.21, -1.34], ["Mg", 1.07, 0.42, -3.02], ["Mg", -1.57, -2.24, 1.71], ["F", -0.48, 1.64, -2.79], ["F", -2.79, 1.14, -1.31], ["F", -2.79, 1.14, 1.64], ["Mg", -1.61, 2.67, -1.47], ["Mg", 1.01, 0.39, 3.28]], "+2": [["F", -0.25, -0.49, -1.61], ["F", -0.69, 1.54, -0.24], ["Mg", 2.42, 0.56, -0.21], ["F", 2.43, -1.31, -0.31], ["Mg", -1.54, -2.07, 1.19], ["F", 2.05, 1.34, 1.5], ["F", -2.57, -1.25, -0.32], ["F", -0.46, -2.82, -0.31], ["F", 1.98, 1.28, -1.93], ["Mg", 1.07, 0.45, 2.94], ["F", -0.48, 1.64, 2.69], ["Mg", -1.57, -2.12, -1.81], ["F", -2.84, 1.23, 1.22], ["Mg", -1.52, 2.69, 1.3], ["F", -2.8, 1.19, -1.79], ["Mg", 0.99, 0.4, -3.37]], "+1": [["F", 0.16, -1.3, -1.2], ["Mg", -2.37, -0.39, 0.27], ["Mg", 1.39, 1.71, -1.39], ["F", -0.1, -1.72, 1.96], ["F", -2.3, 0.16, -1.58], ["Mg", 1.41, 1.67, 1.84], ["F", 0.35, 0.74, -2.85], ["F", -2.19, 0.26, 2.03], ["F", 2.75, 0.26, -1.35], ["F", 2.25, -2.11, 0.23], ["Mg", -1.08, -0.64, -2.88], ["F", 2.69, 0.23, 1.77], ["F", -0.12, 3.01, -1.31], ["F", 2.18, 2.52, 0.24], ["F", 0.36, 0.74, 3.26], ["F", -0.13, 2.91, 1.72]], "0": [["Mg", -1.58, -1.66, 0.0], ["Mg", 1.31, 1.23, 1.61], ["Mg", 1.31, 1.23, -1.61], ["F", -2.37, -0.59, -1.57], ["F", -2.38, -0.59, 1.56], ["F", -0.48, -2.42, -1.55], ["F", -0.49, -2.42, 1.56], ["F", 2.14, 2.03, 0.0], ["F", -0.25, 2.48, 1.58], ["F", -0.25, 2.48, -1.58], ["F", 2.56, -0.32, -1.56], ["F", 2.56, -0.31, 1.57], ["F", 0.18, 0.11, 3.01], ["F", 0.2, 0.13, -3.02], ["F", -2.62, 1.83, 0.0], ["F", 1.96, -2.66, 0.0]], "-1": [["Mg", -1.41, -1.77, 0.0], ["Mg", 1.33, 1.0, 1.62], ["Mg", 1.34, 1.0, -1.62], ["F", 2.3, 1.82, 0.01], ["F", -2.37, -0.82, -1.6], ["F", -2.38, -0.82, 1.61], ["F", -0.03, 2.49, -1.65], ["F", -0.04, 2.49, 1.65], ["F", -0.34, -2.6, -1.55], ["F", -0.36, -2.59, 1.56], ["F", -2.52, 1.74, 0.01], ["F", 2.68, -0.5, -1.57], ["F", 2.68, -0.49, 1.59], ["F", 0.3, -0.03, 3.16], ["F", 0.32, -0.03, -3.17], ["Mg", -1.05, 3.05, 0.0]], "-2": [["Mg", -0.7, -2.2, 0.01], ["Mg", 1.79, 0.41, 1.56], ["Mg", 1.82, 0.42, -1.53], ["Mg", -0.4, 2.48, 0.03], ["F", -2.34, 1.67, 0.03], ["F", -1.8, -1.52, -1.7], ["F", 0.85, 2.17, -1.77], ["F", -1.81, -1.51, 1.74], ["F", 0.82, 2.15, 1.82], ["Mg", -2.59, 0.29, -1.42], ["Mg", -2.62, 0.3, 1.5], ["F", 2.88, 1.19, 0.05], ["F", 0.93, -0.59, -3.13], ["F", 0.92, -0.58, 3.14], ["F", 0.42, -2.99, -1.49], ["F", 0.39, -2.99, 1.54]]}}}, "notes": {"on all the methods": ["Charges from +6 to −2 were calculated, in a supercell of 78 atoms whose images lie 9.7 Å apart. There, at one mean-value k-point, away from Γ, VASP relaxed 127 defect structures with PBEsol, and then, with r²SCAN, the best at each charge that the defect held. A relaxation stops, often at its first step in the second functional, once it is predicted to gain under 4 meV more in the first or 8 meV in the second (16 after its first step), and that gain is counted. One that runs out of steps may have up to 50 meV left. The size correction (after Kumagai and Oba) uses a static permittivity of 4.6 to 5.4 by axis. Of the structures in PBEsol, 60 began from random distortions, at charges of +4, +3, +2, +1, 0, −1 and −2, and two of these came to no usable end. Where PBEsol left other forms near the best there, the lowest few were relaxed in r²SCAN too. Last, six in PBEsol began from the best structure of a nearby charge. That stage, with its finds carried to nearby charges, lowered the first supercell's own state by 0.31 eV at +4, 0.17 eV at +3, 0.06 eV at +1 and 0.10 eV at −1. Since the first supercell's size can decide between close structures, five more of them, at charges of +4, +3 and +2, were relaxed in r²SCAN in a larger one too. For the charge +4 such a structure lies 0.16 eV (2% of HSE06's gap) below the earlier choice there, and 0.33 eV above it in the first supercell. It takes that one's place in both cells. Unless it was supplied later, a structure that was replaced didn't go on to the hybrids, in which it could be the lower. After all that, two more structures were supplied, since earlier runs suggested a lower state or a further stable charge. At +6 there was one that this study's own search had found and set aside, since atoms that it pushes outwards end in the far half of the first supercell. At +5 there was one that we had relaxed in PBEsol from a form that this study's own search had set aside. Each was relaxed in r²SCAN in the first supercell and, if it was sound there, in the larger one, which decides. At +6 and +5 it gave the only state that the defect holds by itself in r²SCAN. A form that had been set aside was also relaxed in PBEsol at any nearby charges that the defect held, and was supplied there only if it then seemed likely to win. At +6 one Mg that has left its site ends 5.3 Å from the defect's centre in the first supercell. Such a form may be two defects that would part further in a crystal, and the size correction takes its charge as one point, so its energy is less sure than usual.", "Only the nearest neighbours are listed, so longer bonds may be left out.", "Every value leaves out spin–orbit coupling, which in r²SCAN hardly changes the host's gap.", "The host was relaxed with its symmetry kept. On a coarser k-mesh that both codes took, VASP's gap with the supercell's PAW files differs from our DFT code's in HSE06 by −0.035 eV (−0.4%), and in DD-RSH-CAM by −0.087 eV (−0.6%). The conduction-band bottom is set by our DFT code's gap, so depths below it from VASP's cells would change by as much against VASP's own.", "DD-RSH-CAM's share of exact exchange comes from the electronic permittivity in r²SCAN, and wasn't made self-consistent. Fitted to the screening in the random-phase approximation on r²SCAN's bands, its inverse range is 1.53 Å⁻¹.", "The search can still miss a lower structure. In 91 settled defects of a random sample, twelve further random starting structures at each charge that they held lowered the least energy at some Fermi level by over 0.1 eV in 11, in r²SCAN's first supercell. The median of those falls was 0.4 eV (17% of the gap), and the largest 1.9 eV. Counting unstable charges too, 27 of 424 states fell by over 0.1 eV. This record's values include no such further random structures.", "At a charge of +4, +3, +1 and −1, the stage with random starts replaced the search's earlier state, for a gain of under 0.5 eV. That earlier state may not have gone on to any larger supercell or hybrid, where it could be the lower. ", "To scale any error here, 0.1 eV is 1.1% of this crystal's gap in HSE06. The tests and other runs of ours that the methods' notes cite mostly used earlier builds of the programs."], "on r²SCAN": ["Aligned by the mean electrostatic potential, HSE06's valence-band top lies 1.13 eV below r²SCAN's, and its conduction-band bottom 0.29 eV above r²SCAN's, whose gap is 8.05 eV with the supercell's settings. Unless it is said below, a deep level stays put while those edges move, so its depth changes by that edge's shift.", "With r²SCAN, VASP also relaxed the states that are stable or nearly so in a larger supercell, of 192 atoms whose images lie 13.1 Å apart, and corrected them likewise. That changed their energies by −0.32 eV at +6, −0.12 eV at +5, +0.04 eV at +4, +0.41 eV at +3, +0.15 eV at +2, +0.03 eV at +1, +0.06 eV at 0, +0.01 eV at −1 and +0.06 eV at −2. The results include those changes, while the structures and the relaxation that follows a capture are the first cell's. Any other charge takes the change of the nearest one that was repeated, or of that one's earlier structure where the larger cell chose another. Counting from the valence-band top, and with the structures that the larger cell chose, the first cell alone gave (+6/+4) at 1.53 eV; (+4/+3) at 2.22 eV; (+3/+2) at 3.77 eV; (+2/+1) at 4.77 eV; (+1/0) at 4.96 eV; (0/−1) at 6.73 eV; (−1/−2) at 7.79 eV. A still larger cell might move (+6/+4), (+4/+3), (+3/+2) and (+2/+1) by up to as much again, either way.", "The level (+6/+4) takes more than one electron at once (negative U), and there the charge +5 lies 1.26 eV higher.", "At a charge of −2, it has 4 Mg at 2.31 to 2.51 Å, where F had 3 Mg at 1.99 Å, and lies 1.1 Å off the site. At a charge of −1, with one unpaired electron and 79% of the atoms' spin on one P, it has 3 Mg at 2.26 to 2.33 Å, where F had 3 Mg at 1.99 Å, and lies 0.3 Å off the site. At a charge of 0, with two unpaired electrons and 78% of the atoms' spin on one P, it has 3 Mg at 2.29 to 2.41 Å, where F had 3 Mg at 1.99 Å. At a charge of +1, with one unpaired electron and 74% of the atoms' spin on one P, it has 1 F at 1.78 Å, where F had 3 Mg at 1.99 Å (of which 3 Mg are now 2.42 to 2.86 Å away), and lies 0.8 Å off the site, and one Mg atom has moved 1.4 Å away from the defect's site. At a charge of +2, it has 2 F at 1.70 Å, where F had 3 Mg at 1.99 Å (of which 3 Mg are now 2.49 to 3.16 Å away), and lies 1.4 Å off the site, and one Mg atom has moved 1.5 Å away from the defect's site.", "At a charge of +2 the defect can capture an electron from the conduction-band bottom, which frees 4.83 eV. The atoms then rearrange, by 12.4 amu^½ Å in mass-weighted distance, and give 3.08 eV to phonons, so the emission peaks at 1.75 eV. Of that relaxation, 0.59 eV is the correction for the cell's size, mostly for the ions' polarisation beyond it. The motion and its forces are only those within the cell. An atom moves by 1.5 Å or more, even to the nearest copy of the final structure. Any error in HSE06's gap passes into these energies. One pair of parabolas doesn't describe so long a move, so the phonons' energy, the Huang–Rhys factor and the barrier can't be trusted. In our tests of an earlier version of this method in GaN, emission peaks were 0.15 to 0.9 eV too low, or 4 to 26% of its gap.", "At a charge of +4 at least one starting structure didn't settle, or moved atoms too far out for this cell, and is left out. At a charge of +6 the correction for the cell's size is 12.8 eV. It takes the charge as a point, and hasn't been tested here at so high a charge, so what rests on that state is less sure than usual. The study stops at a charge of +6, though the defect may have more electrons to lose. So a level may be missing, and the formation energy too high where the Fermi level is low.", "With the Fermi level at the valence-band top, the formation energy is −10.85 eV at a charge of +5. By these runs that charge is never stable.", "F₂ is taken as no richer than at 1000 K and 1 bar, and all else is at 0 K. With the Fermi level less than 2.60 eV above the valence-band top its energy is below zero, so it would form until it had pushed the Fermi level back.", "The size correction reaches 12.8 eV in the first supercell, so the energy at a charge of +6, +4, +3 and +2 is less sure. Its structure at a charge of +6, +4 and +3 isn't described here, and may differ by bonds that are broken or made. HSE06 often makes so wide a gap too narrow, by a few tenths of an eV or, in the widest, by over 2 eV, so levels may lie further from one edge or both than is given, and one just inside the true gap may be missed. The edges' error also passes into the formation energies of charged states, and of those with a shallow or localised carrier.", "The chemical potentials rest on energies at 0 K in r²SCAN, by our DFT code, of the elements, the host and any competing phases, each relaxed within its symmetry and searched for lower magnetic states in small cells. Those phases were picked from lists of known and predicted crystals by earlier calculations and learned potentials' estimates, so one may have been missed. Unmeasured cells that seem to be only the host with a little of the guest weren't counted."], "on HSE06": ["Our DFT code then relaxed the perfect cell and ten of the defect's structures in HSE06, on the same lattice. The perfect cell's atoms hardly moved. The valence-band top and the gap of 9.47 eV are HSE06's by our DFT code for the crystal's own cell, whose atoms were relaxed likewise, but on a k-mesh and with its symmetry kept. That hardly changed the gap.", "At each structure's end our DFT code searched for a lower electronic state, with the net spin free. The atoms were held in that search, so it can miss a state that is lower only once they have moved. For the states that count it found none more than 0.03 eV lower.", "At a charge of −1 the defect was also relaxed from the structure and spin that it has in DD-RSH-CAM, which gave no clearly lower state that it holds tightly. Last, this hybrid relaxed the defect straight from each supplied structure. At +6 and +5 that gave the state that counts, whose gain on relaxing is from there.", "With r²SCAN, VASP also relaxed the states that are stable or nearly so in a larger supercell, of 192 atoms whose images lie 13.1 Å apart, and corrected them likewise. That changed their energies by −0.32 eV at +6, −0.12 eV at +5, +0.04 eV at +4, +0.41 eV at +3, +0.15 eV at +2, +0.03 eV at +1, +0.06 eV at 0, +0.01 eV at −1 and +0.06 eV at −2. HSE06 wasn't run in that cell, and its energies at those charges are given the same changes. A still larger cell might move a level by up to as much again, either way. Any other charge takes the change of the nearest one that was repeated, or of that one's earlier structure where the larger cell chose another.", "As the Fermi level rises through the gap, the defect's charge goes from +6 to +4, then +3, then +2, then +1, then 0, then −1, then −2. (+6/+4) lies 1.97 eV above the valence-band top and 7.50 eV below the conduction-band bottom. It takes more than one electron at once (negative U), and there the charge +5 lies 1.49 eV higher. (+4/+3) lies 2.96 eV above the valence-band top and 6.51 eV below the conduction-band bottom. (+3/+2) lies 3.52 eV above the valence-band top and 5.95 eV below the conduction-band bottom. (+2/+1) lies 4.85 eV above the valence-band top and 4.61 eV below the conduction-band bottom. (+1/0) lies 5.16 eV above the valence-band top and 4.31 eV below the conduction-band bottom. (0/−1) lies 6.67 eV above the valence-band top and 2.80 eV below the conduction-band bottom. (−1/−2) lies 7.77 eV above the valence-band top and 1.69 eV below the conduction-band bottom.", "Counting from the valence-band top, the study from r²SCAN's energies, in the same gap, has (+6/+4) at 1.71 eV; (+4/+3) at 2.59 eV; (+3/+2) at 3.51 eV; (+2/+1) at 4.64 eV; (+1/0) at 4.99 eV; (0/−1) at 6.68 eV; (−1/−2) at 7.85 eV.", "At a charge of −2, it has 4 Mg at 2.30 to 2.49 Å, where F had 3 Mg at 1.99 Å, and lies 1.1 Å off the site. At a charge of −1, with one unpaired electron and 71% of the atoms' spin on one P, it has 3 Mg at 2.26 to 2.34 Å, where F had 3 Mg at 1.99 Å, and lies 0.3 Å off the site. At a charge of 0, with two unpaired electrons and 73% of the atoms' spin on one P, it has 3 Mg at 2.28 to 2.42 Å, where F had 3 Mg at 1.99 Å. At a charge of +1, with one unpaired electron and 71% of the atoms' spin on one P, it has 1 F at 1.74 Å, where F had 3 Mg at 1.99 Å (of which 3 Mg are now 2.41 to 2.87 Å away), and lies 0.8 Å off the site, and one Mg atom has moved 1.3 Å away from the defect's site. At a charge of +2, it has 2 F at 1.69 Å, where F had 3 Mg at 1.99 Å (of which 3 Mg are now 2.47 to 3.13 Å away), and lies 1.3 Å off the site, and one Mg atom has moved 1.5 Å away from the defect's site.", "The defect's own relaxation in HSE06 gained 0.11 eV at +6, 0.20 eV at +5, 0.02 eV at +4, 0.02 eV at +3, 0.01 eV at +2, 0.02 eV at +1, 0.00 eV at 0, 0.01 eV at −1 and 0.01 eV at −2.", "At a charge of +1 the defect can capture a hole from the valence-band top, which frees 4.85 eV. The atoms then rearrange, by 12.3 amu^½ Å in mass-weighted distance, and give 3.04 eV to phonons, so the emission peaks at 1.81 eV. Of that relaxation, 0.72 eV is the correction for the cell's size, mostly for the ions' polarisation beyond it. The motion and its forces are only those within the cell. An atom moves by 1.5 Å or more, even to the nearest copy of the final structure. Any error in HSE06's gap passes into these energies. One pair of parabolas doesn't describe so long a move, so the phonons' energy, the Huang–Rhys factor and the barrier can't be trusted. This hybrid's light, as it's calculated here, wasn't checked against measurement.", "At a charge of +4 at least one starting structure didn't settle, or moved atoms too far out for this cell, and is left out. At a charge of +6 the correction for the cell's size is 11.4 eV. It takes the charge as a point, and hasn't been tested here at so high a charge, so what rests on that state is less sure than usual. The study stops at a charge of +6, though the defect may have more electrons to lose. So a level may be missing where the Fermi level is low.", "HSE06 often makes so wide a gap too narrow, by a few tenths of an eV or, in the widest, by over 2 eV, so levels may lie further from one edge or both than is given, and one just inside the true gap may be missed."], "on DD-RSH-CAM": ["Our DFT code then relaxed the perfect cell and ten of the defect's structures in DD-RSH-CAM, on the same lattice. The perfect cell's atoms moved by up to 0.01 Å, which gained 0.03 eV, and the defect's structures were given the same moves beforehand. The valence-band top and the gap of 14.21 eV are DD-RSH-CAM's by our DFT code for the crystal's own cell, whose atoms were relaxed likewise, but on a k-mesh and with its symmetry kept. That widened the gap by 0.01 eV. DD-RSH-CAM's share of exact exchange falls from 100% at short range to 51% at long range, which is the inverse of the crystal's electronic permittivity, and is half way between at 0.3 Å.", "At each structure's end our DFT code searched for a lower electronic state, with the net spin free. The atoms were held in that search, so it can miss a state that is lower only once they have moved. For the states that count it found none more than 0.03 eV lower.", "At a charge of −1 the defect was also relaxed from the structure and spin that it has in HSE06, which gave no clearly lower state that it holds tightly. Last, this hybrid relaxed the defect straight from each supplied structure. At +6 and +5 that gave the state that counts, whose gain on relaxing is from there.", "With r²SCAN, VASP also relaxed the states that are stable or nearly so in a larger supercell, of 192 atoms whose images lie 13.1 Å apart, and corrected them likewise. That changed their energies by −0.32 eV at +6, −0.12 eV at +5, +0.04 eV at +4, +0.41 eV at +3, +0.15 eV at +2, +0.03 eV at +1, +0.06 eV at 0, +0.01 eV at −1 and +0.06 eV at −2. DD-RSH-CAM wasn't run in that cell, and its energies at those charges are given the same changes. A still larger cell might move a level by up to as much again, either way. Any other charge takes the change of the nearest one that was repeated, or of that one's earlier structure where the larger cell chose another.", "As the Fermi level rises through the gap, the defect's charge goes from +6 to +4, then +3, then +2, then +1, then 0, then −1, then −2. (+6/+4) lies 5.69 eV above the valence-band top and 8.52 eV below the conduction-band bottom. It takes more than one electron at once (negative U), and there the charge +5 lies 1.61 eV higher. (+4/+3) lies 6.45 eV above the valence-band top and 7.76 eV below the conduction-band bottom. (+3/+2) lies 6.73 eV above the valence-band top and 7.48 eV below the conduction-band bottom. (+2/+1) lies 8.28 eV above the valence-band top and 5.93 eV below the conduction-band bottom. (+1/0) lies 8.49 eV above the valence-band top and 5.73 eV below the conduction-band bottom. (0/−1) lies 9.99 eV above the valence-band top and 4.23 eV below the conduction-band bottom. (−1/−2) lies 11.52 eV above the valence-band top and 2.69 eV below the conduction-band bottom.", "Counting from the valence-band top, the study from r²SCAN's energies, in HSE06's gap of 9.5 eV, has (+6/+4) at 1.71 eV; (+4/+3) at 2.59 eV; (+3/+2) at 3.51 eV; (+2/+1) at 4.64 eV; (+1/0) at 4.99 eV; (0/−1) at 6.68 eV; (−1/−2) at 7.85 eV. That puts (+6/+4) 7.76 eV, (+4/+3) 6.88 eV, (+3/+2) 5.96 eV, (+2/+1) 4.83 eV, (+1/0) 4.48 eV, (0/−1) 2.78 eV and (−1/−2) 1.62 eV below HSE06's conduction-band bottom.", "At a charge of −2, it has 4 Mg at 2.31 to 2.52 Å, where F had 3 Mg at 1.99 Å, and lies 1.0 Å off the site. At a charge of −1, with one unpaired electron and 72% of the atoms' spin on one P, it has 3 Mg at 2.27 to 2.32 Å, where F had 3 Mg at 1.99 Å. At a charge of 0, with two unpaired electrons and 74% of the atoms' spin on one P, it has 3 Mg at 2.31 to 2.43 Å, where F had 3 Mg at 1.99 Å. At a charge of +1, with one unpaired electron and 73% of the atoms' spin on one P, it has 1 F at 1.70 Å, where F had 3 Mg at 1.99 Å (of which 3 Mg are now 2.45 to 2.94 Å away), and lies 0.9 Å off the site, and one Mg atom has moved 1.3 Å away from the defect's site. At a charge of +2, it has 2 F at 1.65 Å, where F had 3 Mg at 1.99 Å (of which 3 Mg are now 2.46 to 3.19 Å away), and lies 1.4 Å off the site, and one Mg atom has moved 1.4 Å away from the defect's site.", "The defect's own relaxation in DD-RSH-CAM gained 0.81 eV at +6, 1.17 eV at +5, 0.31 eV at +4, 0.18 eV at +3, 0.15 eV at +2, 0.12 eV at +1, 0.03 eV at 0, 0.07 eV at −1 and 0.10 eV at −2.", "At a charge of +3 the defect can capture an electron from the conduction-band bottom, which frees 7.48 eV. The atoms then move, by 5.0 amu^½ Å in mass-weighted distance, and give 2.24 eV to phonons, so the emission peaks at 5.24 eV. That relaxation includes its change of +0.16 eV from the first supercell to the larger one in r²SCAN, since that cell changed the two charges' energies unequally. Of the first supercell's 2.08 eV, 0.44 eV is the correction for the cell's size, mostly for the ions' polarisation beyond it. The motion and its forces are only those within the cell. By the forces that set off that motion, the phonons' mean energy is 60 meV, and so the Huang–Rhys factor is 37. That makes the band 0.86 eV wide at half its height in the cold, and 0.95 eV at 300 K. The two states' parabolas cross 3.1 eV up, which is the classical barrier to capture without light. Any error in DD-RSH-CAM's gap passes into these energies. Stiff modes rule the phonons' mean energy, so the Huang–Rhys factor is a lower bound. This hybrid's light, as it's calculated here, wasn't checked against measurement.", "At a charge of +4 at least one starting structure didn't settle, or moved atoms too far out for this cell, and is left out. At a charge of +6 the correction for the cell's size is 11.5 eV. It takes the charge as a point, and hasn't been tested here at so high a charge, so what rests on that state is less sure than usual. The study stops at a charge of +6, though the defect may have more electrons to lose. So a level may be missing where the Fermi level is low.", "The charge +1 is stable by only 0.11 eV, which is within this method's error, so it may not be stable at all. In our tests on seven alkali halides, DD-RSH-CAM's gap was within 0.45 eV of the measured one in five, and 0.8 and 1.3 eV too wide in the two fluorides. So this gap may be too wide, and levels may lie nearer one edge or both than is given."]}, "run_times": ["HSE06 single point, with a search for lower states, in our DFT code, 2 runs (78 atoms): 127 to 225 s each on 8 vCPUs (AMD EPYC).", "HSE06 relaxation, with a search for lower states, in our DFT code, 12 runs (78 atoms): 119 to 1,242 s each on 8 vCPUs (AMD EPYC, Intel Xeon).", "HSE06 band edges of the host in our DFT code (6 atoms): 5 s on 16 vCPUs (AMD EPYC).", "HSE06 relaxation of the host's own cell in our DFT code (6 atoms): 10 s on 8 vCPUs (AMD EPYC).", "HSE06 band edges of the host in our DFT code (6 atoms): 11 s on 8 vCPUs (AMD EPYC).", "DD-RSH-CAM single point, with a search for lower states, in our DFT code, 2 runs (78 atoms): 246 to 546 s each on 8 vCPUs (AMD EPYC).", "DD-RSH-CAM relaxation, with a search for lower states, in our DFT code, 13 runs (78 atoms): 270 to 7,744 s each on 8 vCPUs (AMD EPYC, Intel Xeon).", "DD-RSH-CAM band edges of the host in our DFT code (6 atoms): 10 s on 16 vCPUs (AMD EPYC).", "DD-RSH-CAM relaxation of the host's own cell in our DFT code (6 atoms): 80 s on 8 vCPUs (Intel Xeon).", "DD-RSH-CAM band edges of the host in our DFT code (6 atoms): 14 s on 8 vCPUs (AMD EPYC).", "HSE06 single point of a reference in our DFT code, 2 runs (2 to 4 atoms): 5 to 20 s each on 8 vCPUs (AMD EPYC).", "r²SCAN single point, with a search for lower states, in our DFT code, 9 runs (78 atoms): 30 to 205 s each on 8 vCPUs (AMD EPYC, Intel Xeon).", "r²SCAN single point of a reference in our DFT code, 2 runs (2 to 4 atoms): 5 to 7 s each on 8 vCPUs (AMD EPYC, Intel Xeon).", "G₀W₀ of the host in our DFT code (6 atoms): 6 s on 16 vCPUs (AMD EPYC).", "G₀W₀ of a doped supercell in our DFT code, 3 runs (78 atoms): 56 to 75 s each on 16 vCPUs (AMD EPYC, Intel Xeon)."]}